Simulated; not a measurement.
{"series": "Guests making the same hops into vacancies of amorphous W₃₉Si₂₃N₃₈, in which only the guest changes", "guest": "Na", "host": "amorphous W₃₉Si₂₃N₃₈", "what": "One Na atom on a site of W, hopping into a vacancy of that site's element beside it. A real glass needn't diffuse by vacancies, which can close up, above all when it's warm.", "method": "Plane-wave PAW DFT in our DFT code, in neutral cells at the host's own lattice, with a Gaussian smearing of 0.1 eV and no vibrational terms. r²SCAN relaxed the atoms to about 0.025 eV/Å, and ran climbing-image elastic bands to 0.06, at the one k-point (¼, ¼, ¼) and without the program's default test that a top has only one unstable direction. Its energies are single points with a search for lower electronic states, on a shifted 2×2×2 mesh, with a smooth cutoff centred on 510 eV, and are extrapolated to no smearing. PBEsol and RPBE have the same structures, scaled to the host's volume in that functional, with no relaxation or search of their own, so a very low barrier can come out negative. They start from r²SCAN's state, or for a foreign guest from V to Ni afresh, with a moment on it.", "search": "The learned potential PET-MAD-S 1.6 tried 24 random vacancies, each with up to three of its nearest like atoms. 21 stayed open at both ends of a hop with a barrier, and each took its easiest such hop. r²SCAN ran 12 of them for the host's own atom, and these are among those that it confirmed. So they aren't a fair sample of all its sites, and probably favour that atom over a guest. A guest starts from that atom's band. The potential also relaxed three bowed paths for it, and r²SCAN ran the lowest that went another way, if that was about as low. Other neighbours' hops, and the vacancy's way back round the guest, weren't tried.", "definitions": "The substitution energy is that of exchanging a host atom for the guest, with both elements as reservoirs. It and the binding count from any lower state to which the host relaxed once its atom was put back (host_settled_by_eV). A vacancy's formation energy is against its own element too. The binding is positive where the guest makes the vacancy cheaper to form. The barrier is the path's top over its start. The activation over the host's own atom is the guest's barrier, less that atom's on the same hop and less the binding. An element's reference is its crystal, relaxed in each functional: body-centred cubic Na; body-centred cubic W. A rate is (kT/h) exp(−barrier/kT), with that prefactor assumed, for a guest that is already at the start. It ignores the hop back, and so is no rate of diffusion. Neighbours lie within 0.45 Å of the sum of the two covalent radii. Charges and volumes are Bader's, and are null where the program warned of unstable basins at or beside the guest, and for Be, whose charges proved erratic. Moments are Hirshfeld's, and in a host that is otherwise no magnet a small one on the cell alone may be an artefact. atoms_near lists those within 3.6 Å of the guest, by their x, y and z from it in Å. band is at the one k-point, and gives each image's distance of the guest from its start in Å, and its energy in eV. Of the other bands, an unfinished one was usually stopped as too high, so its top is no saddle, and one to no well ends under 0.05 eV below its top. band's_warnings are the program's own codes. estimated_change_at_a_relaxed_volume_eV comes from the pressures and the bulk modulus, and isn't included in any value.", "lab_check": "This sort of host hasn't been checked. In metallic glasses, changes between guests in the main method's mean activation over the host's own atom missed those in measured activation energies of diffusion by 105% of their size.", "known_errors": "Sites differ, and one guest's barriers in one host scatter by a median 60% of their mean. A missed path leaves a barrier too high. Twice as many bowed paths from another seed moved 48 barriers by a mean of 0.000 eV (0.0% of their mean size). Going from the one k-point to the mesh moved 1309 barriers of voids and vacancies by a mean of 0.05 eV (5% of their mean size), and a 3×3×3 mesh then moved 16 voids' barriers by a mean of 0.02 eV (1% of their mean size). VASP's r²SCAN, on the same structures, differed from 23 barriers by a mean of 0.005 eV (0.5% of their mean size). The test of a top's order left 13 voids' barriers unchanged, 12 of them in metallic glasses. Three more, in trial cells of nitrides, gave no comparison, as the repeat found a lower start. No larger cell was tried.", "the_host": {"cells": "3 periodic cells with no surface, chosen from four or five for a low energy and no strong Bragg peak, though so small a cell can be partly ordered or demixed. Learned potentials quenched them from the melt (NEP89, under 1 GPa, at about 7 and 30 K/ps), with springs to keep hot anions from pairing. The learned PET-MAD-S 1.6 annealed each briefly and kept whichever of 330 or more local disturbances, swaps of unlike atoms among them, lowered it, and r²SCAN relaxed it to about zero stress. Such a glass can still settle further, and a deposited film can be more porous, less pure or crystalline.", "atoms_in_a_cell": {"N": 43, "Si": 26, "W": 43}, "in_r²SCAN_without_spin": {"density_g_cm3": 10.99, "one_cell's_rough_bulk_modulus_GPa": 190, "states_at_the_Fermi_level_per_eV_and_atom": 0.27, "mean_Bader_charges_e": {"N": -1.89, "Si": 1.61, "W": 0.91}}}, "over_the_hops": {"on_W_sites": {"substitution_energy_eV": {"count": 4, "mean": {"r²SCAN": 0.64, "PBEsol": 0.96, "RPBE": 0.78}, "r²SCAN's_range": [-0.89, 1.97], "r²SCAN's_standard_error": 0.76, "methods'_agreement_beyond_0.05_eV": {"on_each_member's_sign": {"agree": 4, "disagree": 0}, "on_each_pair's_order": {"agree": 5, "disagree": 0, "too_close_to_tell": 1}}}, "binding_to_the_vacancy_eV": {"count": 2, "mean": {"r²SCAN": -0.2, "PBEsol": -0.33, "RPBE": -0.18}, "r²SCAN's_range": [-0.35, -0.05], "r²SCAN's_standard_error": 0.15, "methods'_agreement_beyond_0.05_eV": {"on_each_member's_sign": {"agree": 1, "disagree": 0, "too_close_to_tell": 1}, "on_each_pair's_order": {"agree": 1, "disagree": 0}}}, "barrier_eV": {"count": 2, "mean": {"r²SCAN": 0.67, "PBEsol": 0.59, "RPBE": 0.59}, "r²SCAN's_range": [0.32, 1.03], "r²SCAN's_standard_error": 0.36, "methods'_agreement_beyond_0.05_eV": {"on_each_member's_sign": {"agree": 2, "disagree": 0}, "on_each_pair's_order": {"agree": 1, "disagree": 0}}}, "activation_over_the_host's_own_atom_eV": {"count": 2, "mean": {"r²SCAN": -0.9, "PBEsol": -0.91, "RPBE": -0.89}, "r²SCAN's_range": [-1.83, 0.04], "r²SCAN's_standard_error": 0.93, "methods'_agreement_beyond_0.05_eV": {"on_each_member's_sign": {"agree": 1, "disagree": 0, "too_close_to_tell": 1}, "on_each_pair's_order": {"agree": 1, "disagree": 0}}}}}, "hops": [{"hop": 1, "cell": 1, "between_sites_of": "W", "barrier_eV": {"r²SCAN": 1.03, "PBEsol": 0.96, "RPBE": 0.89}, "end_over_start_eV": {"r²SCAN": 0.92, "PBEsol": 0.86, "RPBE": 0.83}, "substitution_energy_eV": {"r²SCAN": -0.89, "PBEsol": -0.45, "RPBE": -0.65}, "binding_to_the_vacancy_eV": {"r²SCAN": -0.35, "PBEsol": -0.58, "RPBE": -0.34}, "activation_over_the_host's_own_atom_eV": {"r²SCAN": 0.04, "PBEsol": 0.13, "RPBE": 0.07}, "barrier_of_the_host's_own_atom_eV": {"r²SCAN": 1.34, "PBEsol": 1.42, "RPBE": 1.16}, "vacancy's_formation_energy_with_no_guest_eV": {"PBEsol": 0.91, "RPBE": 0.62}, "log10_of_the_hop's_rate_per_s": {"100 °C": {"r²SCAN": -1.0, "PBEsol": -0.1, "RPBE": 0.9, "spread": 1.9}, "400 °C": {"r²SCAN": 5.4, "PBEsol": 5.9, "RPBE": 6.5, "spread": 1.1}}, "in_r²SCAN": {"with_no_vacancy": {"distance_from_the_site_Å": 0.6, "neighbours": {"N": {"count": 3, "shortest_Å": 2.15, "mean_Å": 2.38}, "Si": {"count": 2, "shortest_Å": 2.65, "mean_Å": 2.69}, "W": {"count": 9, "shortest_Å": 2.97, "mean_Å": 3.32}}, "charge_e": 0.81, "volume_Å³": 7.2, "moment_μB": 0.0}, "at_the_start": {"neighbours": {"N": {"count": 3, "shortest_Å": 2.26, "mean_Å": 2.37}, "Si": {"count": 3, "shortest_Å": 2.66, "mean_Å": 2.84}, "W": {"count": 7, "shortest_Å": 2.96, "mean_Å": 3.29}}, "charge_e": 0.82, "volume_Å³": 7.4, "moment_μB": 0.0, "atoms_near": "N 0.66 -2.15 -0.26; N -0.82 -0.28 -2.23; N -1.77 1.26 1.17; Si -0.66 1.48 -2.11; Si 2.21 1.28 0.83; W -0.20 -2.49 1.59; W -2.43 -0.59 1.68; W 1.84 -0.55 2.45; N -3.00 -0.76 -0.42; Si -2.31 -1.09 -1.91; W 1.10 2.90 -0.89; W -1.87 2.81 0.16"}, "at_the_top": {"neighbours": {"N": {"count": 2, "shortest_Å": 2.13, "mean_Å": 2.34}, "Si": {"count": 2, "shortest_Å": 2.52, "mean_Å": 2.8}, "W": {"count": 7, "shortest_Å": 2.8, "mean_Å": 3.07}}, "charge_e": 0.79, "volume_Å³": 7.4, "moment_μB": 0.0}, "moving_most_across_the_top": "the guest", "at_the_end": {"neighbours": {"N": {"count": 2, "shortest_Å": 2.17, "mean_Å": 2.19}, "Si": {"count": 2, "shortest_Å": 2.55, "mean_Å": 2.65}, "W": {"count": 10, "shortest_Å": 2.89, "mean_Å": 3.12}}, "charge_e": 0.79, "volume_Å³": 6.8, "moment_μB": 0.0}, "jump_Å": 2.36, "neighbours_left_behind": 6, "other_atoms_that_moved_over_1_Å": [], "band": [[0.0, 0.0], [0.3, 0.14], [0.7, 0.54], [1.3, 0.98], [1.6, 1.03], [2.0, 0.96], [2.4, 0.89]], "moved_with_spin": false, "rise_in_the_cell's_pressure_from_start_to_top_GPa": 0.73, "estimated_change_at_a_relaxed_volume_eV": {"barrier": -0.03}}}, {"hop": 2, "cell": 1, "between_sites_of": "W", "no_barrier": "From both sites the guest relaxed to within 1 Å of one place, so it makes no hop between them.", "no_binding": "Beside the vacancy the guest led to an arrangement that is lower for the host's own atom too, and that gain would count as binding.", "doubts": ["Some of these results are doubtful; see the notes after them."], "substitution_energy_eV": {"r²SCAN": -0.45, "PBEsol": -0.11, "RPBE": -0.33}, "barrier_of_the_host's_own_atom_eV": {"r²SCAN": 1.41, "PBEsol": 1.29, "RPBE": 1.21}, "in_r²SCAN": {"with_no_vacancy": {"distance_from_the_site_Å": 0.2, "neighbours": {"N": {"count": 3, "shortest_Å": 2.23, "mean_Å": 2.42}, "Si": {"count": 2, "shortest_Å": 2.71, "mean_Å": 2.96}, "W": {"count": 5, "shortest_Å": 2.9, "mean_Å": 3.04}}, "charge_e": 0.81, "volume_Å³": 7.6, "moment_μB": 0.0}, "at_the_start": {"neighbours": {"N": {"count": 3, "shortest_Å": 2.58, "mean_Å": 2.64}, "Si": {"count": 1, "shortest_Å": 2.79, "mean_Å": 2.79}, "W": {"count": 5, "shortest_Å": 2.97, "mean_Å": 3.07}}, "charge_e": 0.8, "volume_Å³": 8.3, "moment_μB": 0.0, "atoms_near": "N 2.36 -0.95 0.45; N 0.24 -2.62 -0.09; N -2.07 1.47 -0.93; Si -2.16 -0.43 1.72; W -0.45 0.88 2.79; N -1.01 2.46 1.45; W -0.99 0.90 -2.75; W 0.18 -2.20 -2.17; W 2.75 1.45 0.11; W 2.54 -0.84 -1.63; Si 1.66 -2.60 0.99; Si -1.60 2.90 -0.15; Si 1.84 1.51 -2.34; Si -1.39 -3.07 -0.01; N -2.19 -2.18 1.39; N -2.03 -2.37 -1.50"}}, "notes_on_the_results": {"doubts": ["At the start, a host atom lies over 1 Å from its place in the hop of the host's own atom."]}}, {"hop": 3, "cell": 2, "between_sites_of": "W", "no_barrier": "From both sites the guest relaxed to within 1 Å of one place, so it makes no hop between them.", "no_binding": "The guest's places with and without the vacancy are 1.5 Å apart, so the difference between two sites might count as binding.", "doubts": ["At the start, the guest lies over 1 Å from its place in the hop of the host's own atom."], "substitution_energy_eV": {"r²SCAN": 1.94, "PBEsol": 2.16, "RPBE": 2.01}, "barrier_of_the_host's_own_atom_eV": {"r²SCAN": 0.93, "PBEsol": 0.76, "RPBE": 0.6}, "vacancy's_formation_energy_with_no_guest_eV": {"r²SCAN": 1.03, "PBEsol": 1.45, "RPBE": 1.05}, "in_r²SCAN": {"with_no_vacancy": {"distance_from_the_site_Å": 0.3, "neighbours": {"N": {"count": 2, "shortest_Å": 2.35, "mean_Å": 2.37}, "Si": {"count": 3, "shortest_Å": 2.55, "mean_Å": 2.65}, "W": {"count": 10, "shortest_Å": 2.76, "mean_Å": 3.14}}, "charge_e": 0.78, "volume_Å³": 6.6, "moment_μB": 0.0}, "at_the_start": {"neighbours": {"N": {"count": 2, "shortest_Å": 2.39, "mean_Å": 2.43}, "Si": {"count": 4, "shortest_Å": 2.56, "mean_Å": 2.99}, "W": {"count": 9, "shortest_Å": 2.89, "mean_Å": 3.22}}, "charge_e": 0.79, "volume_Å³": 7.3, "moment_μB": 0.0}}}, {"hop": 4, "cell": 3, "between_sites_of": "W", "barrier_eV": {"r²SCAN": 0.32, "PBEsol": 0.22, "RPBE": 0.29}, "end_over_start_eV": {"r²SCAN": -3.54, "PBEsol": -3.58, "RPBE": -3.19}, "substitution_energy_eV": {"r²SCAN": 1.97, "PBEsol": 2.22, "RPBE": 2.1}, "binding_to_the_vacancy_eV": {"r²SCAN": -0.05, "PBEsol": -0.08, "RPBE": -0.02}, "activation_over_the_host's_own_atom_eV": {"r²SCAN": -1.83, "PBEsol": -1.96, "RPBE": -1.85}, "barrier_of_the_host's_own_atom_eV": {"r²SCAN": 2.19, "PBEsol": 2.25, "RPBE": 2.16}, "log10_of_the_hop's_rate_per_s": {"100 °C": {"r²SCAN": 8.6, "PBEsol": 9.9, "RPBE": 8.9, "spread": 1.3}, "400 °C": {"r²SCAN": 10.8, "PBEsol": 11.5, "RPBE": 11.0, "spread": 0.7}}, "in_r²SCAN": {"with_no_vacancy": {"distance_from_the_site_Å": 0.2, "neighbours": {"N": {"count": 2, "shortest_Å": 2.12, "mean_Å": 2.23}, "Si": {"count": 4, "shortest_Å": 2.68, "mean_Å": 2.83}, "W": {"count": 8, "shortest_Å": 2.71, "mean_Å": 3.04}}, "charge_e": 0.77, "volume_Å³": 6.5, "moment_μB": 0.0, "cell's_moment_μB": 0.4}, "at_the_start": {"neighbours": {"N": {"count": 2, "shortest_Å": 2.14, "mean_Å": 2.2}, "Si": {"count": 3, "shortest_Å": 2.64, "mean_Å": 2.73}, "W": {"count": 7, "shortest_Å": 2.86, "mean_Å": 3.13}}, "charge_e": 0.78, "volume_Å³": 6.9, "moment_μB": 0.0}, "at_the_top": {"neighbours": {"N": {"count": 3, "shortest_Å": 2.12, "mean_Å": 2.37}, "Si": {"count": 3, "shortest_Å": 2.41, "mean_Å": 2.71}, "W": {"count": 5, "shortest_Å": 2.79, "mean_Å": 3.22}}, "charge_e": 0.8, "volume_Å³": 7.4, "moment_μB": 0.0}, "moving_most_across_the_top": "the guest", "at_the_end": {"neighbours": {"N": {"count": 6, "shortest_Å": 2.3, "mean_Å": 2.51}, "Si": {"count": 3, "shortest_Å": 2.71, "mean_Å": 2.9}, "W": {"count": 6, "shortest_Å": 3.15, "mean_Å": 3.43}}, "charge_e": 0.86, "volume_Å³": 7.7, "moment_μB": 0.0}, "jump_Å": 2.6, "neighbours_left_behind": 6, "other_atoms_that_moved_over_1_Å": ["Si 2.5"], "band": [[0.0, 0.0], [0.4, 0.12], [0.9, 0.3], [1.5, 0.04], [2.2, -0.98], [2.5, -1.63], [2.6, -1.9], [2.6, -2.16], [2.6, -2.74], [2.6, -2.95], [2.6, -3.53]], "other_bands'_tops_eV": ["0.30"], "moved_with_spin": false, "rise_in_the_cell's_pressure_from_start_to_top_GPa": -0.27, "estimated_change_at_a_relaxed_volume_eV": {"barrier": 0.0}}, "notes_on_the_results": {"doubts": ["At the end, a host atom lies over 1 Å from its place in the hop of the host's own atom."]}}], "run_times": ["r²SCAN relaxations and elastic bands in our DFT code, for a hop into a vacancy, 4 runs (111 atoms): 34 to 45 s each on one H200.", "searches for lower electronic states, and single points in r²SCAN, PBEsol and RPBE, in our DFT code, 6 runs (111 to 112 atoms): 32 to 93 s each on one H200.", "a search for paths on the learned potential PET-MAD-S 1.6, 4 runs (111 atoms): 183 to 676 s each on 4 vCPUs (AMD EPYC).", "r²SCAN relaxations and elastic bands in our DFT code, for a hop into a vacancy, 4 runs (111 atoms): 22 to 104 s each on one H100.", "searches for lower electronic states, and single points in r²SCAN, PBEsol and RPBE, in our DFT code, 9 runs (111 to 112 atoms): 30 to 101 s each on one H100.", "r²SCAN relaxations in our DFT code, of a guest on the host's site, 4 runs (112 atoms): 93 to 187 s each on 8 vCPUs (AMD EPYC, AMD EPYC 9755, Intel Xeon).", "r²SCAN relaxation of an element's crystal in our DFT code, 2 runs (1 atoms): 8 to 9 s each on 8 vCPUs (AMD EPYC).", "PBEsol relaxation of an element's crystal in our DFT code, 2 runs (1 atoms): 6 to 7 s each on 8 vCPUs (AMD EPYC).", "RPBE relaxation of an element's crystal in our DFT code, 2 runs (1 atoms): 7 to 8 s each on 8 vCPUs (AMD EPYC)."]}